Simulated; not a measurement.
{"formula": "Hf6CrTe2", "space_group": "P-62m", "property": "electric field gradients and quadrupole couplings", "method": {"name": "r²SCAN", "program": "dft", "known_error": "In our tests on 74 crystals, none a known magnet or with a U, 83 quadrupole couplings lay typically 10% from the measured ones, but small ones can be far off, and in four salts with nearly degenerate d orbitals Fe's Mössbauer splittings were mostly 1.6 to 3 times too large."}, "notes": ["The gradients are for atoms at rest. Vzz is the tensor's principal value of largest size. A coupling is the size of eQVzz/h, for the isotope's tabulated quadrupole moment Q (Stone, IAEA, INDC(NDS)-0833, 2021). A site's number counts its element's sites in the structure's order.", "Spin–orbit coupling is left out, which can move the gradients at and beside Hf and Te. In our tests it moved some heavy elements' by next to nothing, and Bi's in Bi₂Se₃ by over half.", "The remaining notes are on the crystal's structure and ground state.", "r²SCAN can give a metal moments that are too large, or that the real one lacks, and can choose the wrong order.", "r²SCAN puts the magnetic metals Cr, Fe and Co too low in energy beside many of their compounds, so this crystal's energy above the hull may be too high."], "caution": "Some of these results are doubtful; see the notes after them.", "values": {"sites": {"Hf1": {"Vzz_1e21_V_per_m2": -22.2, "asymmetry": 0.78, "isotope": "177Hf", "quadrupole_coupling_size_MHz": 1813, "highest_NQR_line_MHz": 363}, "Hf2": {"Vzz_1e21_V_per_m2": -7.06, "asymmetry": 0.02, "isotope": "177Hf", "quadrupole_coupling_size_MHz": 576, "highest_NQR_line_MHz": 123}, "Cr": {"Vzz_1e21_V_per_m2": 2.79, "asymmetry": 0.04, "Vzz_axis": "along c", "isotope": "53Cr", "quadrupole_coupling_size_MHz": 10.1, "highest_NQR_line_MHz": 5.06}, "Te": {"Vzz_1e21_V_per_m2": -8.09, "asymmetry": 0.05}}}, "structure": {"cell": {"a": 7.712, "c": 3.642}, "sites": [["Hf", "3f", 0.3993, 0, 0], ["Hf", "3g", 0.7567, 0, 0.5], ["Cr", "1a", 0, 0, 0], ["Te", "2d", "1/3", "2/3", 0.5]], "relaxed_in": "r²SCAN", "starting_structure": "a calculated one from the Alexandria database"}, "ground_state": {"method": "r²SCAN", "program": "dft", "energy_above_hull_meV_per_atom": 65, "magnetic_order": "antiferromagnetic"}, "notes_on_the_results": {"notes": ["By Löwdin's projections, Cr's d orbitals hold 5.20 electrons, and dxy + dx²−y² − (dxz + dyz)/2 − dz² is −0.07, with z along the axis of Vzz. These counts move charge from anions to cations, so they compare only between sites with like neighbours, and to about 0.03 electron. A positive imbalance makes Vzz more positive, but uneven p orbitals, which aren't counted, often outweigh it.", "At Hf1, Hf2 and Te, a coarser mesh of k-points may change the gradient by up to a quarter, or by 0.04 × 10²¹ V/m² where it is small.", "The gradients are those of the magnetic state, whose order, uneven filling of the orbitals or slight distortion can give a site a gradient or an asymmetry that the structure's symmetry forbids. Where it makes a site's atoms differ, the largest is given. Vzz runs from −7.06 to −6.74 at Hf2. An NQR line leaves out the hyperfine field of that order, which would split it."]}, "run_times": {"this_property": ["r²SCAN single point with electric field gradients, 2 runs (18 atoms, spin-polarised): 3.3 min (240 k-points) and 6.3 min (504 k-points) on 16 vCPUs (Intel Xeon).", "r²SCAN single point (18 atoms, 336 k-points, spin-polarised): 5.4 min on 16 vCPUs (Intel Xeon).", "Together these used 4.0 vCPU-hours."]}}